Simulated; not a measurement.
{"formula": "KNaWO2F4", "space_group": "P4/nmm", "property": "lattice thermal conductivity", "of": {"temperature_K": 300}, "method": {"name": "harmonic phonons by finite displacements in r²SCAN", "program": "Our DFT code for the forces and phonopy 4.13 for the interpolation, with our own scripts for the force constants and sums", "known_error": "In our tests of r²SCAN, 11 of 136 crystals with a measured structure had an imaginary mode, and in 7 crystals whose lowest mode was at 20i to 73i cm⁻¹, VASP's lay within 9 cm⁻¹ of it."}, "notes": ["The values leave out spin–orbit coupling.", "The remaining notes are on the crystal's structure and ground state.", "The gap in r²SCAN is typically 20 to 30% too narrow, by our tests."], "caution": "Some of these results are doubtful; see the notes after them.", "values": {"conductivity_W_per_m_K": null}, "structure": {"origin_choice": 2, "cell": {"a": 5.966, "c": 8.293}, "sites": [["K", "2a", 0.75, 0.25, 0], ["Na", "2c", 0.25, 0.25, 0.2729], ["W", "2c", 0.25, 0.25, 0.7564], ["O", "2c", 0.25, 0.25, 0.5437], ["O", "2c", 0.25, 0.25, 0.9791], ["F", "8j", 0.0216, 0.0216, 0.765]], "relaxed_in": "r²SCAN", "starting_structure": "a calculated one from the Materials Project"}, "ground_state": {"method": "r²SCAN", "program": "our DFT code", "energy_above_hull_meV_per_atom": 148, "magnetic_order": "none"}, "notes_on_the_results": {"notes": ["No conductivity was calculated, since the Boltzmann equation needs every phonon to be real.", "There are imaginary modes at 3 of the 6 wavevectors that were calculated. The lowest calculated mode is 41i cm⁻¹ at Γ. It has 65% of its kinetic energy on O and 33% on F, and moves the atoms mostly perpendicular to c. O moves furthest. So the crystal would distort at 0 K, unless zero-point motion prevents it. Heat can make such a structure stable, which harmonic phonons can't show."]}, "run_times": {"this_property": ["Our DFT code, r²SCAN single point (18 atoms, 64 k-points): 18 s on 4 vCPUs (Intel Xeon).", "Our DFT code, r²SCAN single point, 47 runs: from 9 s (18 atoms, 64 k-points) to 59 s (36 atoms, 32 k-points) on 16 vCPUs, summing to 15 min.", "Our DFT code, r²SCAN DFPT permittivity and Born charges with their ground state (18 atoms, 64 k-points, further k-points of its own for the field's response): 24 s on 16 vCPUs (Intel Xeon).", "phonopy, phonon spectrum and thermal properties from given force constants (18 atoms): 2 s on 4 vCPUs (AMD EPYC).", "phonopy, phonon density of states from given force constants (18 atoms): 1 s on 4 vCPUs (AMD EPYC).", "Together these used 4.2 vCPU-hours."]}}